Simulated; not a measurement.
{"formula": "YNiSb", "space_group": "F-43m", "property": "relaxed structure and ground state", "method": {"name": "BLYP", "program": "dft", "in_general": "The crystal is relaxed with density functional theory in a plane-wave PAW code, using BLYP, a GGA functional, with spin. DFT starts from a learned potential's guess (PET-MAD or PET-OMat) where that lies near the starting structure, and from the starting structure too where the guess goes far. A few collinear magnetic orders are tried wherever a moment survives, and the relaxation keeps the starting symmetry unless such an order lowers it. All this is at 0 K, for perfectly ordered crystals, without zero-point energy, spin–orbit coupling, a Hubbard U or long-range dispersion forces."}, "values": {"volume_Å3_per_atom": 22.6, "density_g_per_cm3": 6.6, "formation_energy_eV_per_atom": -0.892, "band_gap_eV": 0.3, "least_direct_gap_eV": 1.05, "magnetic_order": "none"}, "structure": {"cell": {"a": 6.473}, "sites": [["Y", "4a", 0, 0, 0], ["Ni", "4c", 0.25, 0.25, 0.25], ["Sb", "4b", 0.5, 0.5, 0.5]], "relaxed_in": "BLYP", "starting_structure": "a measured one from the Crystallography Open Database", "before_relaxation": {"space_group": "F-43m", "cell": {"a": 6.312}, "sites": [["Y", "4a", 0, 0, 0], ["Ni", "4c", 0.25, 0.25, 0.25], ["Sb", "4b", 0.5, 0.5, 0.5]]}}, "measured": ["Measured at an unlisted temperature: a = 6.312 Å (Proc. Rare Earth Res. Conf., 11th 2, 642, 1974; COD 1523479). The relaxed volume is 7.8% larger."], "notes_on_the_results": {"notes": ["Relaxed YNiSb: space group F-43m, 3 atoms in the primitive cell, 22.60 Å³ per atom, 6.60 g/cm³", "Neighbours: Y has 4 Ni at 2.80 Å and 6 Sb at 3.24 Å. Ni has 4 Sb at 2.80 Å and 4 Y at 2.80 Å. Sb has 4 Ni at 2.80 Å and 6 Y at 3.24 Å.", "Formation energy: −0.892 eV per atom, from hcp Y (space group P6_3/mmc), ferromagnetic fcc Ni (space group Fm-3m) and rhombohedral Sb (space group R-3m).", "Magnetism: no moments survive from a start with parallel spins.", "Band gap (BLYP): 0.30 eV, indirect, from Γ to X. The least direct gap is 1.05 eV, at a point near k = (0.11, 0.06, 0). Here k is in the reciprocal axes of the conventional cell."]}, "run_times": {"this_calculation": ["BLYP single point, 4 runs (3 atoms): from 1 s (6×6×6 k-mesh, light settings) to 4 s (5×5×5 k-mesh, spin-polarised) on 4 vCPUs, summing to 9 s.", "BLYP relaxation (3 atoms, 7×7×7 k-mesh, 6 steps): 5 s on 4 vCPUs (AMD EPYC).", "BLYP single point with band energies, 4 runs (3 atoms, 7×7×7 k-mesh): from 2 s (bands at 11 k-points) to 4 s (bands at 72 k-points) on 4 vCPUs, summing to 10 s.", "Together these used 96 vCPU-seconds."]}}